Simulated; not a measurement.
{"material": "amorphous Dy₀.₇Si₀.₃O₁.₆₅ on 4H-SiC", "family": "amorphous insulators on GaN and silicon carbide", "design": {"channel": "4H-SiC", "host": "Dy", "guest": "Si", "share": 0.3, "nitrogen": 0}, "what": "one periodic stack of amorphous Dy₀.₇Si₀.₃O₁.₆₅ and 4H-SiC(0001), with two interfaces", "formula": "Dy26C120H24O73Si131", "method": "Quenched from the melt with the learned potential PET-MAD, and partly relaxed in r²SCAN (our DFT code) with the channel's inner planes held. The barriers use this stack's line-up, HSE06 edges for the channel, and dielectric-dependent PBE0 edges for the vibrating glass. The channel is two mirrored halves, whose backs are capped with hydrogen and face each other across a gap.", "check_against_measurements": {"summary": "Barriers for holes were compared with 18 photoemission values from three groups, mostly of simple oxides on GaN. A change of insulator within one group's values was 0.63 eV off, against 1.03 eV for predicting no change, but among the metal oxides alone it was hardly better than predicting no change. Barriers for electrons failed the same check (1.6 eV off, no better than no change), and oxynitrides, the interface's own dipole and the other properties are unchecked.", "properties": {"barrier for holes": {"bar": "missed, with an error in a change of 0.63 eV, where 0.5 was allowed and predicting no change gives 1.03", "least_change_taken_as_resolved": "0.65 eV"}}, "failed": {"barrier for electrons": "an error in a change of 1.63 eV, against a bar of 0.50 and 1.60 for predicting no change"}}, "known_limit": "Against 12 measured cases on GaN and SiC, ten of this method's conduction edges were within about 0.8 eV, as often high as low. MgO's was about 3 eV too low, and that of an oxide of Al and Ti 1.5 eV too high. So a change in the barrier for electrons between insulators was no better than predicting none. Where our DFT code holds a lanthanide's 4f shell in the core, it uses pslibrary's PAW files with an added f projector. That projector was set by agreement with VASP, so a repeat in VASP isn't wholly independent.", "caveats": ["The learned potential treated Dy as Y. DFT has Dy with its 4f shell in the core, so the edges leave out any 4f levels.", "By our own rule, a cell is partly crystallised if its cations' strongest Bragg peak is over half a perfect crystal's. Glassy ones have 0.15 to 0.4 of it, and some lie between.", "The hybrid's gaps of these glasses can miss those of real films by about 2 eV either way. Silica's is 9.9 eV against a measured 8.9 (Afanas'ev and Stesmans, 2000), and MgO's barriers on GaN are 2.3 eV for holes and 0.1 for electrons, against a measured 1.2 and 2.8 (Supardan and colleagues, 2019)."], "quench_ps": 13.8, "partly_crystallised": false, "strongest_bragg_peak_of_the_cations": 0.311, "barriers_ev": {"electrons": 0.723, "holes": 2.641}, "r2scan_gap_at_one_k_point_ev": 2.683, "largest_force_left_ev_angstrom": 0.104, "structure_from_learned_potential": {"lattice_angstrom": [[9.228, 5.328, 0.0], [-9.228, 5.328, 0.0], [0.0, 0.0, 45.069]], "sites_fractional": [["Si", 0.9978, 0.5031, 0.6087], ["Si", 0.1635, 0.8351, 0.6092], ["Si", 0.0, 0.0013, 0.6042], ["Si", 0.1659, 0.338, 0.6061], ["Si", 0.3301, 0.6679, 0.6107], ["Si", 0.3308, 0.1705, 0.6077], ["Si", 0.4978, 0.5034, 0.6095], ["Si", 0.6654, 0.8345, 0.609], ["Si", 0.5011, 0.0052, 0.6092], ["Si", 0.6635, 0.34, 0.6082], ["Si", 0.8283, 0.6705, 0.607], ["Si", 0.8365, 0.1662, 0.6078], ["C", 0.166, 0.6695, 0.5951], ["C", 0.3318, 0.0032, 0.5955], ["C", 0.167, 0.1709, 0.5928], ["C", 0.3327, 0.5041, 0.5948], ["C", 0.4979, 0.8352, 0.5958], ["C", 0.4958, 0.3359, 0.5945], ["C", 0.6611, 0.6676, 0.5939], ["C", 0.8314, 0.9988, 0.5934], ["C", 0.6689, 0.1716, 0.5951], ["C", 0.8317, 0.5032, 0.5942], ["C", 0.9995, 0.8345, 0.5933], ["C", 0.9992, 0.3365, 0.5941], ["Si", 0.1669, 0.6673, 0.5528], ["Si", 0.3331, 0.0005, 0.5527], ["Si", 0.1674, 0.1677, 0.5512], ["Si", 0.3336, 0.5014, 0.5525], ["Si", 0.4992, 0.8332, 0.5531], ["Si", 0.4991, 0.3338, 0.5523], ["Si", 0.6651, 0.6666, 0.5523], ["Si", 0.8322, 0.9992, 0.5517], ["Si", 0.6671, 0.1676, 0.5527], ["Si", 0.8331, 0.5003, 0.5524], ["Si", 0.0, 0.833, 0.5517], ["Si", 0.9997, 0.3341, 0.5521], ["C", 0.1667, 0.5, 0.5383], ["C", 0.3333, 0.8333, 0.5383], ["C", 0.1667, 1.0, 0.5383], ["C", 0.3333, 0.3333, 0.5383], ["C", 0.5, 0.6667, 0.5383], ["C", 0.5, 0.1667, 0.5383], ["C", 0.6667, 0.5, 0.5383], ["C", 0.8333, 0.8333, 0.5383], ["C", 0.6667, 1.0, 0.5383], ["C", 0.8333, 0.3333, 0.5383], ["C", 0.0, 0.6667, 0.5383], ["C", 0.0, 0.1667, 0.5383], ["Si", 0.1667, 0.5, 0.4963], ["Si", 0.3333, 0.8333, 0.4963], ["Si", 0.1667, 1.0, 0.4963], ["Si", 0.3333, 0.3333, 0.4963], ["Si", 0.5, 0.6667, 0.4963], ["Si", 0.5, 0.1667, 0.4963], ["Si", 0.6667, 0.5, 0.4963], ["Si", 0.8333, 0.8333, 0.4963], ["Si", 0.6667, 1.0, 0.4963], ["Si", 0.8333, 0.3333, 0.4963], ["Si", 0.0, 0.6667, 0.4963], ["Si", 0.0, 0.1667, 0.4963], ["C", 0.1667, 0.6667, 0.4823], ["C", 0.3333, 0.0, 0.4823], ["C", 0.1667, 0.1667, 0.4823], ["C", 0.3333, 0.5, 0.4823], ["C", 0.5, 0.8333, 0.4823], ["C", 0.5, 0.3333, 0.4823], ["C", 0.6667, 0.6667, 0.4823], ["C", 0.8333, 0.0, 0.4823], ["C", 0.6667, 0.1667, 0.4823], ["C", 0.8333, 0.5, 0.4823], ["C", 0.0, 0.8333, 0.4823], ["C", 0.0, 0.3333, 0.4823], ["Si", 0.1667, 0.6667, 0.4404], ["Si", 0.3333, 0.0, 0.4404], ["Si", 0.1667, 0.1667, 0.4404], ["Si", 0.3333, 0.5, 0.4404], ["Si", 0.5, 0.8333, 0.4404], ["Si", 0.5, 0.3333, 0.4404], ["Si", 0.6667, 0.6667, 0.4404], ["Si", 0.8333, 0.0, 0.4404], ["Si", 0.6667, 0.1667, 0.4404], ["Si", 0.8333, 0.5, 0.4404], ["Si", 0.0, 0.8333, 0.4404], ["Si", 0.0, 0.3333, 0.4404], ["C", 1.0, 0.5, 0.4266], ["C", 0.1667, 0.8333, 0.4266], ["C", 0.0, 0.0, 0.4266], ["C", 0.1667, 0.3333, 0.4266], ["C", 0.3333, 0.6667, 0.4266], ["C", 0.3333, 0.1667, 0.4266], ["C", 0.5, 0.5, 0.4266], ["C", 0.6667, 0.8333, 0.4266], ["C", 0.5, 1.0, 0.4266], ["C", 0.6667, 0.3333, 0.4266], ["C", 0.8333, 0.6667, 0.4266], ["C", 0.8333, 0.1667, 0.4266], ["Si", 1.0, 0.5, 0.3846], ["Si", 0.1667, 0.8333, 0.3846], ["Si", 0.0, 0.0, 0.3846], ["Si", 0.1667, 0.3333, 0.3846], ["Si", 0.3333, 0.6667, 0.3846], ["Si", 0.3333, 0.1667, 0.3846], ["Si", 0.5, 0.5, 0.3846], ["Si", 0.6667, 0.8333, 0.3846], ["Si", 0.5, 1.0, 0.3846], ["Si", 0.6667, 0.3333, 0.3846], ["Si", 0.8333, 0.6667, 0.3846], ["Si", 0.8333, 0.1667, 0.3846], ["C", 0.1667, 0.6667, 0.3706], ["C", 0.3333, 0.0, 0.3706], ["C", 0.1667, 0.1667, 0.3706], ["C", 0.3333, 0.5, 0.3706], ["C", 0.5, 0.8333, 0.3706], ["C", 0.5, 0.3333, 0.3706], ["C", 0.6667, 0.6667, 0.3706], ["C", 0.8333, 0.0, 0.3706], ["C", 0.6667, 0.1667, 0.3706], ["C", 0.8333, 0.5, 0.3706], ["C", 0.0, 0.8333, 0.3706], ["C", 0.0, 0.3333, 0.3706], ["H", 0.1667, 0.6667, 0.3468], ["H", 0.3333, 0.0, 0.3468], ["H", 0.1667, 0.1667, 0.3468], ["H", 0.3333, 0.5, 0.3468], ["H", 0.5, 0.8333, 0.3468], ["H", 0.5, 0.3333, 0.3468], ["H", 0.6667, 0.6667, 0.3468], ["H", 0.8333, 0.0, 0.3468], ["H", 0.6667, 0.1667, 0.3468], ["H", 0.8333, 0.5, 0.3468], ["H", 0.0, 0.8333, 0.3468], ["H", 0.0, 0.3333, 0.3468], ["Si", 0.0078, 0.5077, 0.9997], ["Si", 0.1673, 0.8369, 0.9992], ["Si", 0.9993, 0.0006, 0.9976], ["Si", 0.1709, 0.3368, 0.9994], ["Si", 0.3404, 0.6666, 0.0026], ["Si", 0.3346, 0.1685, 0.999], ["Si", 0.4996, 0.5032, 0.0005], ["Si", 0.6713, 0.8363, 0.9993], ["Si", 0.4966, 0.9954, 0.999], ["Si", 0.6728, 0.3383, 0.0005], ["Si", 0.8335, 0.6638, 0.9985], ["Si", 0.8369, 0.1722, 0.9988], ["C", 0.1734, 0.6722, 0.0139], ["C", 0.3347, 0.0026, 0.0134], ["C", 0.1668, 0.1673, 0.0125], ["C", 0.3342, 0.4988, 0.0155], ["C", 0.5048, 0.8353, 0.0144], ["C", 0.5024, 0.3362, 0.0131], ["C", 0.668, 0.668, 0.0132], ["C", 0.836, 0.0043, 0.0129], ["C", 0.6663, 0.1659, 0.0126], ["C", 0.8386, 0.5025, 0.0143], ["C", 0.999, 0.8341, 0.0128], ["C", 0.0036, 0.3367, 0.0129], ["Si", 0.1675, 0.6678, 0.0558], ["Si", 0.3335, 0.0005, 0.0555], ["Si", 0.1662, 0.1664, 0.0552], ["Si", 0.3332, 0.4993, 0.0566], ["Si", 0.5012, 0.8341, 0.0561], ["Si", 0.5003, 0.3338, 0.0556], ["Si", 0.667, 0.667, 0.0555], ["Si", 0.834, 0.0009, 0.0553], ["Si", 0.6665, 0.1662, 0.0553], ["Si", 0.8344, 0.5008, 0.0558], ["Si", 0.9996, 0.8335, 0.0551], ["Si", 0.0005, 0.3336, 0.0554], ["C", 0.1667, 0.5, 0.0697], ["C", 0.3333, 0.8333, 0.0697], ["C", 0.1667, 1.0, 0.0697], ["C", 0.3333, 0.3333, 0.0697], ["C", 0.5, 0.6667, 0.0697], ["C", 0.5, 0.1667, 0.0697], ["C", 0.6667, 0.5, 0.0697], ["C", 0.8333, 0.8333, 0.0697], ["C", 0.6667, 1.0, 0.0697], ["C", 0.8333, 0.3333, 0.0697], ["C", 0.0, 0.6667, 0.0697], ["C", 0.0, 0.1667, 0.0697], ["Si", 0.1667, 0.5, 0.1117], ["Si", 0.3333, 0.8333, 0.1117], ["Si", 0.1667, 1.0, 0.1117], ["Si", 0.3333, 0.3333, 0.1117], ["Si", 0.5, 0.6667, 0.1117], ["Si", 0.5, 0.1667, 0.1117], ["Si", 0.6667, 0.5, 0.1117], ["Si", 0.8333, 0.8333, 0.1117], ["Si", 0.6667, 1.0, 0.1117], ["Si", 0.8333, 0.3333, 0.1117], ["Si", 0.0, 0.6667, 0.1117], ["Si", 0.0, 0.1667, 0.1117], ["C", 0.1667, 0.6667, 0.1257], ["C", 0.3333, 0.0, 0.1257], ["C", 0.1667, 0.1667, 0.1257], ["C", 0.3333, 0.5, 0.1257], ["C", 0.5, 0.8333, 0.1257], ["C", 0.5, 0.3333, 0.1257], ["C", 0.6667, 0.6667, 0.1257], ["C", 0.8333, 0.0, 0.1257], ["C", 0.6667, 0.1667, 0.1257], ["C", 0.8333, 0.5, 0.1257], ["C", 0.0, 0.8333, 0.1257], ["C", 0.0, 0.3333, 0.1257], ["Si", 0.1667, 0.6667, 0.1676], ["Si", 0.3333, 0.0, 0.1676], ["Si", 0.1667, 0.1667, 0.1676], ["Si", 0.3333, 0.5, 0.1676], ["Si", 0.5, 0.8333, 0.1676], ["Si", 0.5, 0.3333, 0.1676], ["Si", 0.6667, 0.6667, 0.1676], ["Si", 0.8333, 0.0, 0.1676], ["Si", 0.6667, 0.1667, 0.1676], ["Si", 0.8333, 0.5, 0.1676], ["Si", 0.0, 0.8333, 0.1676], ["Si", 0.0, 0.3333, 0.1676], ["C", 1.0, 0.5, 0.1814], ["C", 0.1667, 0.8333, 0.1814], ["C", 0.0, 0.0, 0.1814], ["C", 0.1667, 0.3333, 0.1814], ["C", 0.3333, 0.6667, 0.1814], ["C", 0.3333, 0.1667, 0.1814], ["C", 0.5, 0.5, 0.1814], ["C", 0.6667, 0.8333, 0.1814], ["C", 0.5, 1.0, 0.1814], ["C", 0.6667, 0.3333, 0.1814], ["C", 0.8333, 0.6667, 0.1814], ["C", 0.8333, 0.1667, 0.1814], ["Si", 1.0, 0.5, 0.2235], ["Si", 0.1667, 0.8333, 0.2235], ["Si", 0.0, 0.0, 0.2235], ["Si", 0.1667, 0.3333, 0.2235], ["Si", 0.3333, 0.6667, 0.2235], ["Si", 0.3333, 0.1667, 0.2235], ["Si", 0.5, 0.5, 0.2235], ["Si", 0.6667, 0.8333, 0.2235], ["Si", 0.5, 1.0, 0.2235], ["Si", 0.6667, 0.3333, 0.2235], ["Si", 0.8333, 0.6667, 0.2235], ["Si", 0.8333, 0.1667, 0.2235], ["C", 0.1667, 0.6667, 0.2375], ["C", 0.3333, 0.0, 0.2375], ["C", 0.1667, 0.1667, 0.2375], ["C", 0.3333, 0.5, 0.2375], ["C", 0.5, 0.8333, 0.2375], ["C", 0.5, 0.3333, 0.2375], ["C", 0.6667, 0.6667, 0.2375], ["C", 0.8333, 0.0, 0.2375], ["C", 0.6667, 0.1667, 0.2375], ["C", 0.8333, 0.5, 0.2375], ["C", 0.0, 0.8333, 0.2375], ["C", 0.0, 0.3333, 0.2375], ["H", 0.1667, 0.6667, 0.2612], ["H", 0.3333, 0.0, 0.2612], ["H", 0.1667, 0.1667, 0.2612], ["H", 0.3333, 0.5, 0.2612], ["H", 0.5, 0.8333, 0.2612], ["H", 0.5, 0.3333, 0.2612], ["H", 0.6667, 0.6667, 0.2612], ["H", 0.8333, 0.0, 0.2612], ["H", 0.6667, 0.1667, 0.2612], ["H", 0.8333, 0.5, 0.2612], ["H", 0.0, 0.8333, 0.2612], ["H", 0.0, 0.3333, 0.2612], ["Dy", 0.1292, 0.0826, 0.7371], ["O", 0.8251, 0.6843, 0.6423], ["O", 0.0246, 0.8865, 0.907], ["O", 0.1575, 0.8365, 0.6455], ["O", 0.9139, 0.3486, 0.789], ["Dy", 0.4996, 0.3557, 0.6826], ["Dy", 0.2019, 0.4294, 0.8818], ["O", 0.8209, 0.6499, 0.9627], ["O", 0.9423, 0.9872, 0.8443], ["O", 0.7636, 0.6582, 0.7917], ["O", 0.5933, 0.4046, 0.8353], ["O", 0.4654, 0.9334, 0.8997], ["Si", 0.6643, 0.3509, 0.8605], ["O", 0.4516, 0.8665, 0.8275], ["O", 0.7216, 0.3012, 0.7486], ["O", 0.2055, 0.4483, 0.7743], ["Si", 0.152, 0.1727, 0.6566], ["O", 0.0129, 0.4238, 0.7344], ["O", 0.6655, 0.4323, 0.8909], ["O", 0.5019, 0.0967, 0.795], ["O", 0.1947, 0.1377, 0.7845], ["O", 0.7556, 0.0828, 0.701], ["O", 0.6481, 0.347, 0.6442], ["Si", 0.3726, 0.9405, 0.8094], ["O", 0.6204, 0.7143, 0.8342], ["Dy", 0.3333, 0.9297, 0.6814], ["O", 0.3254, 0.5151, 0.7047], ["O", 0.2437, 0.5579, 0.9215], ["O", 0.193, 0.3571, 0.9625], ["O", 0.4757, 0.8568, 0.6987], ["O", 0.0134, 0.8672, 0.7615], ["Dy", 0.5145, 0.3359, 0.9353], ["Dy", 0.5756, 0.8504, 0.8667], ["Dy", 0.1459, 0.5013, 0.682], ["O", 0.517, 0.1655, 0.6964], ["Dy", 0.3247, 0.5974, 0.8174], ["O", 0.0926, 0.1497, 0.6898], ["Si", 0.9306, 0.0925, 0.8681], ["O", 0.3705, 0.4199, 0.9143], ["O", 0.7626, 0.8963, 0.7877], ["Dy", 0.5337, 0.5402, 0.8703], ["O", 0.5052, 0.0196, 0.6451], ["Dy", 0.7924, 0.731, 0.74], ["O", 0.3247, 0.6542, 0.6473], ["O", 0.3369, 0.175, 0.9626], ["Dy", 0.6731, 0.0067, 0.935], ["O", 0.6821, 0.8458, 0.9628], ["O", 0.8882, 0.5771, 0.7467], ["Dy", 0.3727, 0.2426, 0.8154], ["Dy", 0.0438, 0.9418, 0.8081], ["Dy", 0.1578, 0.0858, 0.9244], ["O", 0.4833, 0.9662, 0.9626], ["Dy", 0.7554, 0.0986, 0.7831], ["O", 0.7892, 0.0223, 0.8905], ["Dy", 0.9571, 0.6691, 0.6742], ["O", 0.5724, 0.1732, 0.8628], ["O", 0.2654, 0.9901, 0.826], ["O", 0.351, 0.262, 0.7242], ["O", 0.6415, 0.7283, 0.8985], ["Dy", 0.1379, 0.7618, 0.7466], ["O", 0.5913, 0.9983, 0.7491], ["Dy", 0.707, 0.2097, 0.6696], ["Si", 0.8583, 0.4263, 0.7307], ["Dy", 0.737, 0.4405, 0.7916], ["O", 0.0193, 0.519, 0.9637], ["Dy", 0.2876, 0.7773, 0.9364], ["O", 0.3054, 0.1777, 0.6467], ["O", 0.3574, 0.6535, 0.9661], ["O", 0.9992, 0.5044, 0.6449], ["O", 0.898, 0.2012, 0.8451], ["O", 0.4769, 0.5001, 0.9633], ["Si", 0.6216, 0.9468, 0.7181], ["O", 0.2682, 0.8104, 0.7861], ["O", 0.3846, 0.638, 0.8659], ["O", 0.961, 0.3901, 0.8883], ["O", 0.1715, 0.8411, 0.9632], ["O", 0.1627, 0.3217, 0.6435], ["O", 0.8472, 0.1547, 0.6437], ["O", 0.5145, 0.3557, 0.776], ["Si", 0.9463, 0.3705, 0.8523], ["O", 0.1043, 0.4816, 0.8395], ["Si", 0.0351, 0.3504, 0.7662], ["O", 0.0222, 0.0236, 0.6409], ["Dy", 0.8652, 0.3754, 0.9337], ["O", 0.6004, 0.5475, 0.7125], ["O", 0.3331, 0.4012, 0.8397], ["Dy", 0.4059, 0.4638, 0.7466], ["O", 0.8369, 0.1852, 0.9616], ["O", 0.8381, 0.4312, 0.6954], ["O", 0.511, 0.646, 0.781], ["O", 0.8162, 0.4011, 0.8419], ["Dy", 0.8284, 0.7962, 0.9301], ["Dy", 0.4769, 0.1578, 0.7458], ["O", 0.9706, 0.1787, 0.7586], ["Si", 0.5055, 0.1032, 0.8959], ["O", 0.6841, 0.8337, 0.7161], ["Dy", 0.8536, 0.9661, 0.6775], ["O", 0.673, 0.8371, 0.6455], ["O", 0.2657, 0.9732, 0.7271], ["O", 0.4936, 0.5028, 0.646], ["O", 0.9927, 0.9995, 0.9612], ["O", 0.3802, 0.1385, 0.9041], ["O", 0.6437, 0.1922, 0.9176], ["Dy", 0.5102, 0.6735, 0.6794], ["O", 0.9343, 0.8328, 0.7016], ["Si", 0.3278, 0.4984, 0.9447], ["Si", 0.6628, 0.7306, 0.7997], ["O", 0.6838, 0.3515, 0.9643], ["O", 0.077, 0.1861, 0.8879], ["O", 0.1522, 0.6966, 0.6995]]}, "structure_after_r2scan": {"lattice_angstrom": [[9.228, 5.328, 0.0], [-9.228, 5.328, 0.0], [0.0, 0.0, 45.069]], "sites_fractional": [["Si", 0.9988, 0.5011, 0.6086], ["Si", 0.1629, 0.8313, 0.6096], ["Si", 0.9991, 0.9982, 0.6042], ["Si", 0.165, 0.3346, 0.6062], ["Si", 0.3299, 0.6643, 0.611], ["Si", 0.3297, 0.1674, 0.6077], ["Si", 0.4978, 0.4996, 0.6096], ["Si", 0.6647, 0.8314, 0.6094], ["Si", 0.5, 0.0005, 0.6093], ["Si", 0.6632, 0.3363, 0.6088], ["Si", 0.829, 0.6688, 0.608], ["Si", 0.8369, 0.1636, 0.6081], ["C", 0.1666, 0.6674, 0.5951], ["C", 0.3311, 0.0003, 0.5958], ["C", 0.1662, 0.168, 0.5928], ["C", 0.3323, 0.5007, 0.595], ["C", 0.4974, 0.8319, 0.5959], ["C", 0.4959, 0.3327, 0.5947], ["C", 0.6619, 0.6652, 0.5943], ["C", 0.8308, 0.9962, 0.5935], ["C", 0.6682, 0.1683, 0.5955], ["C", 0.8313, 0.5011, 0.5948], ["C", 0.9994, 0.832, 0.5936], ["C", 0.9991, 0.3341, 0.5941], ["Si", 0.1671, 0.667, 0.5529], ["Si", 0.3329, 0.9999, 0.5528], ["Si", 0.1672, 0.1673, 0.5513], ["Si", 0.3335, 0.5009, 0.5526], ["Si", 0.4992, 0.8325, 0.5532], ["Si", 0.4992, 0.3332, 0.5524], ["Si", 0.6653, 0.6662, 0.5525], ["Si", 0.8319, 0.9986, 0.5519], ["Si", 0.6672, 0.1672, 0.5529], ["Si", 0.833, 0.5001, 0.5527], ["Si", 0.9999, 0.8323, 0.5519], ["Si", 0.9997, 0.3338, 0.5522], ["C", 0.1667, 0.5, 0.5383], ["C", 0.3333, 0.8333, 0.5383], ["C", 0.1667, 1.0, 0.5383], ["C", 0.3333, 0.3333, 0.5383], ["C", 0.5, 0.6667, 0.5383], ["C", 0.5, 0.1667, 0.5383], ["C", 0.6667, 0.5, 0.5383], ["C", 0.8333, 0.8333, 0.5383], ["C", 0.6667, 1.0, 0.5383], ["C", 0.8333, 0.3333, 0.5383], ["C", 0.0, 0.6667, 0.5383], ["C", 0.0, 0.1667, 0.5383], ["Si", 0.1667, 0.5, 0.4963], ["Si", 0.3333, 0.8333, 0.4963], ["Si", 0.1667, 1.0, 0.4963], ["Si", 0.3333, 0.3333, 0.4963], ["Si", 0.5, 0.6667, 0.4963], ["Si", 0.5, 0.1667, 0.4963], ["Si", 0.6667, 0.5, 0.4963], ["Si", 0.8333, 0.8333, 0.4963], ["Si", 0.6667, 1.0, 0.4963], ["Si", 0.8333, 0.3333, 0.4963], ["Si", 0.0, 0.6667, 0.4963], ["Si", 0.0, 0.1667, 0.4963], ["C", 0.1667, 0.6667, 0.4823], ["C", 0.3333, 0.0, 0.4823], ["C", 0.1667, 0.1667, 0.4823], ["C", 0.3333, 0.5, 0.4823], ["C", 0.5, 0.8333, 0.4823], ["C", 0.5, 0.3333, 0.4823], ["C", 0.6667, 0.6667, 0.4823], ["C", 0.8333, 0.0, 0.4823], ["C", 0.6667, 0.1667, 0.4823], ["C", 0.8333, 0.5, 0.4823], ["C", 0.0, 0.8333, 0.4823], ["C", 0.0, 0.3333, 0.4823], ["Si", 0.1667, 0.6667, 0.4404], ["Si", 0.3333, 0.0, 0.4404], ["Si", 0.1667, 0.1667, 0.4404], ["Si", 0.3333, 0.5, 0.4404], ["Si", 0.5, 0.8333, 0.4404], ["Si", 0.5, 0.3333, 0.4404], ["Si", 0.6667, 0.6667, 0.4404], ["Si", 0.8333, 0.0, 0.4404], ["Si", 0.6667, 0.1667, 0.4404], ["Si", 0.8333, 0.5, 0.4404], ["Si", 0.0, 0.8333, 0.4404], ["Si", 0.0, 0.3333, 0.4404], ["C", 1.0, 0.5, 0.4266], ["C", 0.1667, 0.8333, 0.4266], ["C", 0.0, 0.0, 0.4266], ["C", 0.1667, 0.3333, 0.4266], ["C", 0.3333, 0.6667, 0.4266], ["C", 0.3333, 0.1667, 0.4266], ["C", 0.5, 0.5, 0.4266], ["C", 0.6667, 0.8333, 0.4266], ["C", 0.5, 1.0, 0.4266], ["C", 0.6667, 0.3333, 0.4266], ["C", 0.8333, 0.6667, 0.4266], ["C", 0.8333, 0.1667, 0.4266], ["Si", 1.0, 0.5, 0.3846], ["Si", 0.1667, 0.8333, 0.3846], ["Si", 0.0, 0.0, 0.3846], ["Si", 0.1667, 0.3333, 0.3846], ["Si", 0.3333, 0.6667, 0.3846], ["Si", 0.3333, 0.1667, 0.3846], ["Si", 0.5, 0.5, 0.3846], ["Si", 0.6667, 0.8333, 0.3846], ["Si", 0.5, 1.0, 0.3846], ["Si", 0.6667, 0.3333, 0.3846], ["Si", 0.8333, 0.6667, 0.3846], ["Si", 0.8333, 0.1667, 0.3846], ["C", 0.1667, 0.6667, 0.3706], ["C", 0.3333, 0.0, 0.3706], ["C", 0.1667, 0.1667, 0.3706], ["C", 0.3333, 0.5, 0.3706], ["C", 0.5, 0.8333, 0.3706], ["C", 0.5, 0.3333, 0.3706], ["C", 0.6667, 0.6667, 0.3706], ["C", 0.8333, 0.0, 0.3706], ["C", 0.6667, 0.1667, 0.3706], ["C", 0.8333, 0.5, 0.3706], ["C", 0.0, 0.8333, 0.3706], ["C", 0.0, 0.3333, 0.3706], ["H", 0.1667, 0.6667, 0.3468], ["H", 0.3333, 0.0, 0.3468], ["H", 0.1667, 0.1667, 0.3468], ["H", 0.3333, 0.5, 0.3468], ["H", 0.5, 0.8333, 0.3468], ["H", 0.5, 0.3333, 0.3468], ["H", 0.6667, 0.6667, 0.3468], ["H", 0.8333, 0.0, 0.3468], ["H", 0.6667, 0.1667, 0.3468], ["H", 0.8333, 0.5, 0.3468], ["H", 0.0, 0.8333, 0.3468], ["H", 0.0, 0.3333, 0.3468], ["Si", 0.0064, 0.5053, 0.9997], ["Si", 0.1666, 0.8352, 0.9991], ["Si", 0.9976, 0.9977, 0.9977], ["Si", 0.1695, 0.3345, 0.9997], ["Si", 0.3387, 0.6636, 0.0026], ["Si", 0.3331, 0.1657, 0.9993], ["Si", 0.4985, 0.5008, 0.0005], ["Si", 0.6695, 0.8328, 0.9996], ["Si", 0.4958, 0.9926, 0.9992], ["Si", 0.6709, 0.3357, 0.0004], ["Si", 0.8322, 0.6618, 0.9985], ["Si", 0.8356, 0.1701, 0.9993], ["C", 0.1721, 0.67, 0.0137], ["C", 0.334, 0.0004, 0.0135], ["C", 0.1655, 0.1651, 0.0126], ["C", 0.3334, 0.4967, 0.0155], ["C", 0.5032, 0.8324, 0.0144], ["C", 0.5014, 0.3341, 0.0131], ["C", 0.667, 0.6655, 0.0133], ["C", 0.8347, 0.0021, 0.013], ["C", 0.6651, 0.1641, 0.0127], ["C", 0.8371, 0.5002, 0.0141], ["C", 0.9983, 0.8319, 0.0127], ["C", 0.0026, 0.3348, 0.0131], ["Si", 0.1673, 0.6675, 0.0557], ["Si", 0.3335, 0.0001, 0.0555], ["Si", 0.1659, 0.1659, 0.0551], ["Si", 0.3332, 0.499, 0.0566], ["Si", 0.5009, 0.8335, 0.056], ["Si", 0.5002, 0.3336, 0.0555], ["Si", 0.6667, 0.6664, 0.0555], ["Si", 0.8338, 0.0005, 0.0553], ["Si", 0.666, 0.1657, 0.0553], ["Si", 0.8342, 0.5004, 0.0557], ["Si", 0.9995, 0.833, 0.055], ["Si", 0.0003, 0.3333, 0.0554], ["C", 0.1667, 0.5, 0.0697], ["C", 0.3333, 0.8333, 0.0697], ["C", 0.1667, 1.0, 0.0697], ["C", 0.3333, 0.3333, 0.0697], ["C", 0.5, 0.6667, 0.0697], ["C", 0.5, 0.1667, 0.0697], ["C", 0.6667, 0.5, 0.0697], ["C", 0.8333, 0.8333, 0.0697], ["C", 0.6667, 1.0, 0.0697], ["C", 0.8333, 0.3333, 0.0697], ["C", 0.0, 0.6667, 0.0697], ["C", 0.0, 0.1667, 0.0697], ["Si", 0.1667, 0.5, 0.1117], ["Si", 0.3333, 0.8333, 0.1117], ["Si", 0.1667, 1.0, 0.1117], ["Si", 0.3333, 0.3333, 0.1117], ["Si", 0.5, 0.6667, 0.1117], ["Si", 0.5, 0.1667, 0.1117], ["Si", 0.6667, 0.5, 0.1117], ["Si", 0.8333, 0.8333, 0.1117], ["Si", 0.6667, 1.0, 0.1117], ["Si", 0.8333, 0.3333, 0.1117], ["Si", 0.0, 0.6667, 0.1117], ["Si", 0.0, 0.1667, 0.1117], ["C", 0.1667, 0.6667, 0.1257], ["C", 0.3333, 0.0, 0.1257], ["C", 0.1667, 0.1667, 0.1257], ["C", 0.3333, 0.5, 0.1257], ["C", 0.5, 0.8333, 0.1257], ["C", 0.5, 0.3333, 0.1257], ["C", 0.6667, 0.6667, 0.1257], ["C", 0.8333, 0.0, 0.1257], ["C", 0.6667, 0.1667, 0.1257], ["C", 0.8333, 0.5, 0.1257], ["C", 0.0, 0.8333, 0.1257], ["C", 0.0, 0.3333, 0.1257], ["Si", 0.1667, 0.6667, 0.1676], ["Si", 0.3333, 0.0, 0.1676], ["Si", 0.1667, 0.1667, 0.1676], ["Si", 0.3333, 0.5, 0.1676], ["Si", 0.5, 0.8333, 0.1676], ["Si", 0.5, 0.3333, 0.1676], ["Si", 0.6667, 0.6667, 0.1676], ["Si", 0.8333, 0.0, 0.1676], ["Si", 0.6667, 0.1667, 0.1676], ["Si", 0.8333, 0.5, 0.1676], ["Si", 0.0, 0.8333, 0.1676], ["Si", 0.0, 0.3333, 0.1676], ["C", 1.0, 0.5, 0.1814], ["C", 0.1667, 0.8333, 0.1814], ["C", 0.0, 0.0, 0.1814], ["C", 0.1667, 0.3333, 0.1814], ["C", 0.3333, 0.6667, 0.1814], ["C", 0.3333, 0.1667, 0.1814], ["C", 0.5, 0.5, 0.1814], ["C", 0.6667, 0.8333, 0.1814], ["C", 0.5, 1.0, 0.1814], ["C", 0.6667, 0.3333, 0.1814], ["C", 0.8333, 0.6667, 0.1814], ["C", 0.8333, 0.1667, 0.1814], ["Si", 1.0, 0.5, 0.2235], ["Si", 0.1667, 0.8333, 0.2235], ["Si", 0.0, 0.0, 0.2235], ["Si", 0.1667, 0.3333, 0.2235], ["Si", 0.3333, 0.6667, 0.2235], ["Si", 0.3333, 0.1667, 0.2235], ["Si", 0.5, 0.5, 0.2235], ["Si", 0.6667, 0.8333, 0.2235], ["Si", 0.5, 1.0, 0.2235], ["Si", 0.6667, 0.3333, 0.2235], ["Si", 0.8333, 0.6667, 0.2235], ["Si", 0.8333, 0.1667, 0.2235], ["C", 0.1667, 0.6667, 0.2375], ["C", 0.3333, 0.0, 0.2375], ["C", 0.1667, 0.1667, 0.2375], ["C", 0.3333, 0.5, 0.2375], ["C", 0.5, 0.8333, 0.2375], ["C", 0.5, 0.3333, 0.2375], ["C", 0.6667, 0.6667, 0.2375], ["C", 0.8333, 0.0, 0.2375], ["C", 0.6667, 0.1667, 0.2375], ["C", 0.8333, 0.5, 0.2375], ["C", 0.0, 0.8333, 0.2375], ["C", 0.0, 0.3333, 0.2375], ["H", 0.1667, 0.6667, 0.2612], ["H", 0.3333, 0.0, 0.2612], ["H", 0.1667, 0.1667, 0.2612], ["H", 0.3333, 0.5, 0.2612], ["H", 0.5, 0.8333, 0.2612], ["H", 0.5, 0.3333, 0.2612], ["H", 0.6667, 0.6667, 0.2612], ["H", 0.8333, 0.0, 0.2612], ["H", 0.6667, 0.1667, 0.2612], ["H", 0.8333, 0.5, 0.2612], ["H", 0.0, 0.8333, 0.2612], ["H", 0.0, 0.3333, 0.2612], ["Dy", 0.1186, 0.0499, 0.7368], ["O", 0.8299, 0.6846, 0.6436], ["O", 0.018, 0.863, 0.9079], ["O", 0.1557, 0.8281, 0.6462], ["O", 0.8864, 0.2897, 0.7875], ["Dy", 0.4933, 0.3406, 0.6819], ["Dy", 0.1987, 0.4115, 0.8823], ["O", 0.8182, 0.6467, 0.9628], ["O", 0.9431, 0.9662, 0.8443], ["O", 0.7494, 0.6119, 0.7902], ["O", 0.5884, 0.3797, 0.834], ["O", 0.468, 0.917, 0.8998], ["Si", 0.6567, 0.3277, 0.8598], ["O", 0.5168, 0.8971, 0.8236], ["O", 0.7099, 0.2933, 0.745], ["O", 0.1829, 0.4012, 0.7735], ["Si", 0.1483, 0.1658, 0.6569], ["O", 0.9959, 0.3768, 0.7335], ["O", 0.6561, 0.4112, 0.8898], ["O", 0.4981, 0.0854, 0.793], ["O", 0.1898, 0.1049, 0.7847], ["O", 0.751, 0.0643, 0.7009], ["O", 0.6472, 0.3381, 0.6449], ["Si", 0.3901, 0.9244, 0.8086], ["O", 0.637, 0.6937, 0.8353], ["Dy", 0.3328, 0.9094, 0.6814], ["O", 0.3213, 0.4933, 0.7036], ["O", 0.2513, 0.5553, 0.9202], ["O", 0.1905, 0.3548, 0.9629], ["O", 0.4741, 0.8403, 0.7005], ["O", 0.0171, 0.8346, 0.7636], ["Dy", 0.5073, 0.3233, 0.935], ["Dy", 0.5748, 0.8247, 0.8666], ["Dy", 0.1352, 0.4766, 0.6817], ["O", 0.5073, 0.1469, 0.6953], ["Dy", 0.2987, 0.5461, 0.8148], ["O", 0.0893, 0.1409, 0.69], ["Si", 0.9281, 0.063, 0.8699], ["O", 0.3626, 0.4031, 0.9146], ["O", 0.752, 0.847, 0.7845], ["Dy", 0.5266, 0.5144, 0.8681], ["O", 0.503, 0.0079, 0.6453], ["Dy", 0.794, 0.7105, 0.7412], ["O", 0.3252, 0.65, 0.6478], ["O", 0.3339, 0.1696, 0.9629], ["Dy", 0.6751, 0.001, 0.9357], ["O", 0.6785, 0.8382, 0.9631], ["O", 0.9022, 0.5609, 0.7451], ["Dy", 0.3689, 0.2132, 0.8145], ["Dy", 0.0497, 0.915, 0.809], ["Dy", 0.1529, 0.0629, 0.9255], ["O", 0.4835, 0.9612, 0.9628], ["Dy", 0.7288, 0.0407, 0.7895], ["O", 0.7921, 0.9827, 0.8937], ["Dy", 0.9609, 0.6587, 0.6748], ["O", 0.5592, 0.1511, 0.8626], ["O", 0.2732, 0.9598, 0.826], ["O", 0.34, 0.236, 0.7238], ["O", 0.6242, 0.6939, 0.8983], ["Dy", 0.1474, 0.7386, 0.7481], ["O", 0.5961, 0.9789, 0.7506], ["Dy", 0.7011, 0.1929, 0.6697], ["Si", 0.8583, 0.4068, 0.7291], ["Dy", 0.7226, 0.3975, 0.7901], ["O", 0.0179, 0.5151, 0.9637], ["Dy", 0.2886, 0.7724, 0.9366], ["O", 0.3026, 0.1738, 0.6467], ["O", 0.3537, 0.648, 0.9661], ["O", 0.0034, 0.5032, 0.6448], ["O", 0.8751, 0.1628, 0.8491], ["O", 0.4751, 0.4946, 0.963], ["Si", 0.6239, 0.9288, 0.7192], ["O", 0.2855, 0.7761, 0.7889], ["O", 0.3771, 0.6185, 0.8612], ["O", 0.9586, 0.3695, 0.8896], ["O", 0.1736, 0.8408, 0.9631], ["O", 0.1596, 0.3156, 0.6439], ["O", 0.8495, 0.1518, 0.6439], ["O", 0.5008, 0.3279, 0.7752], ["Si", 0.9334, 0.3357, 0.8541], ["O", 0.0882, 0.4379, 0.8392], ["Si", 0.0115, 0.2962, 0.7648], ["O", 0.0203, 0.0176, 0.641], ["Dy", 0.8613, 0.3698, 0.9344], ["O", 0.5966, 0.5261, 0.7136], ["O", 0.3241, 0.37, 0.8396], ["Dy", 0.3973, 0.4375, 0.7457], ["O", 0.8339, 0.1824, 0.962], ["O", 0.8482, 0.4166, 0.6936], ["O", 0.4935, 0.602, 0.7843], ["O", 0.8088, 0.371, 0.8425], ["Dy", 0.8169, 0.7841, 0.9291], ["Dy", 0.4712, 0.1403, 0.7443], ["O", 0.9599, 0.1276, 0.7581], ["Si", 0.5016, 0.0847, 0.8962], ["O", 0.684, 0.8137, 0.716], ["Dy", 0.8524, 0.9503, 0.6778], ["O", 0.6699, 0.8306, 0.6459], ["O", 0.2648, 0.9474, 0.728], ["O", 0.4931, 0.4946, 0.6461], ["O", 0.9886, 0.9928, 0.9612], ["O", 0.3742, 0.1146, 0.9057], ["O", 0.6425, 0.18, 0.917], ["Dy", 0.5055, 0.6601, 0.6793], ["O", 0.9438, 0.8292, 0.7038], ["Si", 0.3266, 0.4913, 0.9446], ["Si", 0.654, 0.6879, 0.7999], ["O", 0.6793, 0.345, 0.964], ["O", 0.0751, 0.1655, 0.8887], ["O", 0.1529, 0.6759, 0.7002]]}, "definitions": "The barrier for holes is the channel's valence edge less the insulator's, and that for electrons is the insulator's conduction edge less the channel's. By our own rule, the glass's valence edge passes over one filled level for every 20 anions, which in oxides usually puts it 0.2 to 0.7 eV under the highest, and with nitrogen can put it further. Its conduction edge passes over up to as many empty levels that are spread over fewer than ten atoms.", "run_times": ["r²SCAN and HSE06 on the channel's crystal in our DFT code (8 atoms): 8 s on 16 vCPUs (Intel Xeon).", "melt, quench and vibrations of the glass with PET-MAD, 6 runs (106 atoms): 1,782 to 1,989 s each on 4 vCPUs (AMD EPYC).", "r²SCAN relaxation of the glass in our DFT code, 6 runs (106 atoms): 130 to 614 s each on 16 vCPUs (AMD EPYC, Intel Xeon).", "levels of the glass in our DFT code, once with HSE06 and twice with dielectric-dependent PBE0, 6 runs (106 atoms): 234 to 644 s each on 16 vCPUs (AMD EPYC, Intel Xeon).", "melt and quench of the insulator on the channel with PET-MAD, 10 runs (278 atoms): 662 to 10,137 s each on 16 vCPUs (AMD EPYC, Intel Xeon).", "r²SCAN relaxation of the stack in our DFT code, 10 runs (374 atoms): 207 to 445 s each on 16 vCPUs (AMD EPYC, Intel Xeon)."]}